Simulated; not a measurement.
{"molecule": "FeH2", "what": "How iron dihydride ionises, takes up an electron and breaks into ions, in the gas", "formula": "H2Fe", "about": "Each species is calculated as one molecule in vacuum, in its lowest form found. Molecules are chosen to fill series, and some have never been made.", "series": ["The ions of MH2, in the gas", "The ions of FeX2, in the gas", "The ions of FeCp₂₋ₙHₙ, in the gas", "The ions of FeH2(CO)ₙ, in the gas", "Ions by the loss of H from MH2, in the gas", "Ions by the loss of X from FeX2, in the gas", "Ions by the loss of H from FeH2(CO)ₙ, in the gas"], "method": {"program": "PySCF 2.15.1, with density fitting. Our own code converges most of its orbitals, by direct minimisation, moves the atoms, and does some of its sums in a faster order.", "structures": "Relaxed in ωB97X-D3(BJ) and def2-TZVP (def2-SVP on C and H past 12 atoms), with core potentials beyond Kr, and with diffuse s and p functions for an anion. Differences of its forces gave the harmonic vibrations. Hirshfeld's charges and spins rest on spherical, spin-restricted Hartree–Fock atoms in their ground configurations, with fractional fillings.", "search": "A neutral's shapes, conformers and spins were searched with the learned potential OrbMol-v2, and then with DFT. Each ion was relaxed in its likely spins, first in def2-SVP, from the neutral's structure, from forms that the potential proposed and, with up to 8 atoms, from stretched and bent ones. It's the lowest form that any start reached, even if its bonds changed. Other isomers weren't searched for, and may lie lower.", "energies": "Differences of single points on those structures, with all electrons and scalar relativity (X2C), in x2c-TZVPPall with diffuse s, p and d functions (on H, x2c-TZVPall with a diffuse s). Each electronic state is the lowest found in ωB97X-D3(BJ), and the other methods start from it. Open shells are unrestricted, and so is a singlet where that was found to lower it. The main method is ωB97M-V, whose VV10 term is added after convergence, and B2GP-PLYP is a double hybrid. Each species has the spin that is lowest in ωB97M-V, unless all three other functionals put another lower. PBE0, and r²SCAN more so, tend to spread a hole or an extra electron too widely, which makes such ions too stable. An anion counts only if it holds its electron, in ωB97M-V and at its own structure, since the energy of one that doesn't depends on the basis.", "CCSD(T)": "On BHandHLYP's determinant of the same state, in x2c-QZVPPall with diffuse s to f functions (on H, x2c-TZVPPall with diffuse s and p). The empty orbitals are cut to the natural ones with fillings over about 10⁻⁴, and MP2 adds the rest. The valence is correlated, with the outer core of groups 1 to 12 and the filled d shell of groups 13 and 14. It isn't extrapolated to a complete basis.", "shared_terms": "Every method's value includes the same spin–orbit shift, from two-component X2C with Boettger's screening, in a split-valence basis, with 30% exact and 70% non-collinear Slater exchange, whose spin part is scaled where a transition metal's spin would otherwise change. In tests that scaling itself lowered a state by up to 0.14 eV (2% of an ionisation energy), and which states had it isn't recorded. The shift can also miss much of a degenerate level's lowering, which matters most in small radicals of heavy metals. Adiabatic values and thresholds are for 0 K, with the same unscaled zero-point energies. Vertical ones have none. An affinity is positive where the anion lies below the neutral."}, "checks_against_measurements": ["On 24 measured vertical ionisation energies of transition metals' compounds (d⁰ and d¹⁰ halides and oxides, metallocenes and two carbonyls), ωB97M-V is off by a mean of 0.22 eV (2.3%), which passes the limit of 5% that was set beforehand, as do its trends. It had no case like this one, so this counts as unchecked.", "On 23 measured adiabatic ionisation energies of transition metals' compounds (small oxides, carbonyls, Cp compounds and three monofluorides), ωB97M-V is off by a mean of 0.22 eV (2.9%), which passes the limit of 5% that was set beforehand, as do its trends. It had no case like this one, so this counts as unchecked.", "On 36 measured adiabatic electron affinities of transition metals' compounds (mostly oxides and carbonyls, with only two halides), ωB97M-V is off by a mean of 0.20 eV (9.8%), which passes the limit of 12% that was set beforehand, as do its trends. Its mean signed error is -5.6%, and its largest is 0.82 eV. Its differences between related molecules are 32% off, and 71 of the 72 that are clearly not zero have the right sign. The other methods' mean errors are PBE0-D3(BJ) 9.5% on 36, r²SCAN-D4 10.7% on 36, B2GP-PLYP-D3(BJ) 18.5% on 36, CCSD(T) 4.9% on 30.", "On 14 measured vertical detachment energies (two thirds of them of metal halides' closed-shell anions), ωB97M-V is off by a mean of 0.13 eV (2.7%), but that is too few to judge. It gave no value for 1 more. Its mean signed error is -2.0%, and its largest is 0.22 eV. Its differences between related molecules are 17% off, and 5 of the 5 that are clearly not zero have the right sign. The other methods' mean errors are PBE0-D3(BJ) 11.1% on 14, r²SCAN-D4 15.0% on 14, B2GP-PLYP-D3(BJ) 5.4% on 14, CCSD(T) 1.2% on 14.", "On 16 measured thresholds of dissociative ionisation (of halomethanes, three hydrides and three carbonyls), ωB97M-V is off by a mean of 0.25 eV (2.1%), which passes the limit of 3% that was set beforehand, as do its trends. It had no case like this one, so this counts as unchecked.", "Vertical affinities and the other thresholds have no check of their own."], "check_of_the_search": "120 of these molecules, of up to 25 atoms, were drawn at random and calculated again from other starts, with twice the search. Of 63 main-group ones, 59 kept their ionisation energies and adiabatic affinity within 0.05 eV (about 0.5% of an ionisation energy), and in 1 a value changed by over 0.2 eV or only one search found the ion. Of 57 with a transition metal, 54 kept their ionisation energies and adiabatic affinity within 0.05 eV (about 0.5% of an ionisation energy), and in none a value changed by over 0.2 eV or only one search found the ion.", "check_in_a_second_code": "Psi4 1.11 repeated ωB97M-V's single points for 56 small molecules drawn at random, from its own first guess and with no search for the electronic state. Of 99 adiabatic ionisation energies and affinities, 88 agree within 0.02 eV (about 0.2% of an ionisation energy, or 1% of an affinity), and 9 differ by over 0.1 eV. In 8 of those Psi4's total energies are the higher, as they would be if it stopped in a higher state. The median difference is 0.3 meV. ", "doubts": ["Some of these results are doubtful; see the notes after them."], "ionisation": {"vertical_ionisation_energy": {"eV": {"ωB97M-V": 10.05, "PBE0-D3(BJ)": 9.83, "r²SCAN-D4": 9.69, "B2GP-PLYP-D3(BJ)": 9.92, "CCSD(T)": 10.03}, "agreement": "They agree on its sign, and span 0.36 eV (4% of ωB97M-V's).", "of_which_eV": {"spin–orbit": 0.0}}, "adiabatic_ionisation_energy": {"the_ion_is": "rearranged", "eV": {"ωB97M-V": 7.61, "PBE0-D3(BJ)": 7.76, "r²SCAN-D4": 7.8, "B2GP-PLYP-D3(BJ)": 7.54, "CCSD(T)": 7.95}, "agreement": "They agree on its sign, and span 0.41 eV (5% of ωB97M-V's).", "of_which_eV": {"zero-point": 0.13, "spin–orbit": -0.03}}, "the_ion's_relaxation_from_the_neutral's_structure_in_ωB97M-V_eV": -2.54, "the_orbital_that_is_emptied_in_ωB97M-V": {"percent_on": {"H 1s": 96}, "rms_radius_Å": 1.9, "without_that_electron_it_is_a": "sextet"}, "notes": ["FeH2⁺ has 1 new H–H contact at a bonding distance (0.79 Å).", "A spectrum is unlikely to show the adiabatic value, since that form is so unlike the neutral, and a barrier may lie between them."]}, "attachment": {"vertical_electron_affinity": {"eV": {"ωB97M-V": 1.09, "PBE0-D3(BJ)": 0.96, "r²SCAN-D4": 1.27, "B2GP-PLYP-D3(BJ)": 0.65, "CCSD(T)": 0.89}, "agreement": "They agree on its sign, and span 0.62 eV (57% of ωB97M-V's).", "of_which_eV": {"spin–orbit": 0.0}}, "adiabatic_electron_affinity": {"eV": {"ωB97M-V": 1.08, "PBE0-D3(BJ)": 0.95, "r²SCAN-D4": 1.26, "B2GP-PLYP-D3(BJ)": 0.63, "CCSD(T)": 0.87}, "agreement": "They agree on its sign, and span 0.63 eV (58% of ωB97M-V's).", "of_which_eV": {"zero-point": 0.0, "spin–orbit": 0.0}}, "anion's_vertical_detachment_energy": {"eV": {"ωB97M-V": 1.1, "PBE0-D3(BJ)": 0.97, "r²SCAN-D4": 1.28, "B2GP-PLYP-D3(BJ)": 0.65, "CCSD(T)": 0.89}, "agreement": "They agree on its sign, and span 0.63 eV (57% of ωB97M-V's).", "of_which_eV": {"spin–orbit": 0.0}}, "the_ion's_relaxation_from_the_neutral's_structure_in_ωB97M-V_eV": 0.0, "the_extra_electron's_orbital_in_the_relaxed_anion_in_ωB97M-V": {"percent_on": {"Fe 3d": 61, "Fe 4s": 36}, "rms_radius_Å": 1.6, "without_that_electron_it_is_a": "quintet"}}, "breaking": {"a_threshold_is": "The least energy that an electron has to bring, for two parts at rest in their lowest forms. An ion can appear later than that, since no barrier or rate of breaking is calculated, and attachment happens only at the molecule's resonances, which aren't calculated either. A negative threshold means that the step gives out energy. To break a bond into neutrals or an ion pair, an electron usually has to excite the molecule first, which can take several eV more than the energy given. Only the breaks that are listed were calculated, and another, such as one within a ligand or the loss of H2 or HX, may need less.", "breaks": [{"parts": [{"species": "FeH", "name": "iron monohydride", "spins": {"FeH": "quartet", "FeH⁺": "quintet", "FeH⁻": "quintet"}, "in_ωB97M-V_eV": {"adiabatic ionisation energy": 7.62, "adiabatic electron affinity": 0.69}}, {"species": "H", "name": "hydrogen atom", "spins": {"H": "doublet", "H⁺": "singlet", "H⁻": "singlet"}, "in_ωB97M-V_eV": {"adiabatic ionisation energy": 13.45, "adiabatic electron affinity": 0.76}}], "thresholds": [{"bond dissociation energy at 0 K": "FeH2 → FeH + H", "eV": {"ωB97M-V": 2.73, "PBE0-D3(BJ)": 2.76, "r²SCAN-D4": 2.65, "B2GP-PLYP-D3(BJ)": 3.07, "CCSD(T)": 3.0}, "agreement": "They agree on its sign, and span 0.42 eV (15% of ωB97M-V's).", "of_which_eV": {"zero-point": -0.13, "spin–orbit": -0.03}}, {"dissociative ionisation": "e⁻ + FeH2 → FeH⁺ + H + 2 e⁻", "eV": {"ωB97M-V": 10.34, "PBE0-D3(BJ)": 10.24, "r²SCAN-D4": 10.33, "B2GP-PLYP-D3(BJ)": 10.27, "CCSD(T)": 10.4}, "agreement": "They agree on its sign, and span 0.16 eV (2% of ωB97M-V's).", "of_which_eV": {"zero-point": -0.12, "spin–orbit": 0.0}, "dissociation_energy_of_FeH2⁺_into_these_in_ωB97M-V_eV": 2.73}, {"dissociative ionisation": "e⁻ + FeH2 → FeH + H⁺ + 2 e⁻", "eV": {"ωB97M-V": 16.18, "PBE0-D3(BJ)": 16.4, "r²SCAN-D4": 16.25, "B2GP-PLYP-D3(BJ)": 16.65, "CCSD(T)": 16.6}, "agreement": "They agree on its sign, and span 0.47 eV (3% of ωB97M-V's).", "of_which_eV": {"zero-point": -0.13, "spin–orbit": -0.03}, "dissociation_energy_of_FeH2⁺_into_these_in_ωB97M-V_eV": 8.56}, {"dissociative attachment": "e⁻ + FeH2 → FeH⁻ + H", "eV": {"ωB97M-V": 2.03, "PBE0-D3(BJ)": 1.94, "r²SCAN-D4": 1.73, "B2GP-PLYP-D3(BJ)": 2.22, "CCSD(T)": 2.07}, "agreement": "They agree on its sign, and span 0.49 eV (24% of ωB97M-V's).", "of_which_eV": {"zero-point": -0.15, "spin–orbit": 0.0}, "dissociation_energy_of_FeH2⁻_into_these_in_ωB97M-V_eV": 3.11}, {"dissociative attachment": "e⁻ + FeH2 → FeH + H⁻", "eV": {"ωB97M-V": 1.96, "PBE0-D3(BJ)": 2.18, "r²SCAN-D4": 1.97, "B2GP-PLYP-D3(BJ)": 2.56, "CCSD(T)": 2.28}, "agreement": "They agree on its sign, and span 0.60 eV (31% of ωB97M-V's).", "of_which_eV": {"zero-point": -0.13, "spin–orbit": -0.03}, "dissociation_energy_of_FeH2⁻_into_these_in_ωB97M-V_eV": 3.04}, {"ion pair": "e⁻ + FeH2 → FeH⁺ + H⁻ + e⁻", "eV": {"ωB97M-V": 9.58, "PBE0-D3(BJ)": 9.65, "r²SCAN-D4": 9.65, "B2GP-PLYP-D3(BJ)": 9.76, "CCSD(T)": 9.68}, "agreement": "They agree on its sign, and span 0.18 eV (2% of ωB97M-V's).", "of_which_eV": {"zero-point": -0.12, "spin–orbit": 0.0}}]}], "notes": ["In ωB97M-V the lowest dissociative ionisation here is e⁻ + FeH2 → FeH⁺ + H + 2 e⁻, at 10.34 eV. It's the lowest in the other methods too.", "In ωB97M-V the lowest dissociative attachment here is e⁻ + FeH2 → FeH + H⁻, at 1.96 eV. Another is lower in PBE0-D3(BJ), r²SCAN-D4, B2GP-PLYP-D3(BJ) and CCSD(T)."]}, "structures": [{"species": "FeH2", "spin": "quintet", "⟨S²⟩_in_ωB97M-V": 6.01, "spins_relaxed": ["singlet", "triplet", "quintet"], "starts_relaxed": {"by the learned potential": 22, "by DFT": 16}, "in_ωB97X-D3(BJ)": {"parts": [{"part": "Fe", "count": 1, "Hirshfeld_charge_e": 0.4, "Hirshfeld_spin": 3.97}, {"part": "H", "count": 2, "distances_Å": {"Fe–H": 1.656}, "Hirshfeld_charge_e": -0.2, "Hirshfeld_spin": 0.01}], "angles_degrees": {"H–Fe–H": [180]}, "zero_point_energy_eV": 0.235, "harmonic_wavenumbers_cm⁻¹": "182 182 1662 1767", "atoms_Å": "Fe 0.000 0.000 0.000; H -0.765 0.923 1.142; H 0.765 -0.927 -1.139"}}, {"species": "FeH2⁺", "spin": "quartet", "⟨S²⟩_in_ωB97M-V": 3.76, "spins_relaxed": ["doublet", "quartet", "sextet"], "starts_relaxed": {"by the learned potential": 36, "by DFT": 14}, "in_ωB97X-D3(BJ)": {"parts": [{"part": "Fe", "count": 1, "Hirshfeld_charge_e": 0.81, "Hirshfeld_spin": 2.98}, {"part": "H", "count": 2, "distances_Å": {"Fe–H": 1.866}, "Hirshfeld_charge_e": 0.1, "Hirshfeld_spin": 0.01}], "angles_degrees": {"H–Fe–H": [24]}, "zero_point_energy_eV": 0.368, "harmonic_wavenumbers_cm⁻¹": "1004 1129 3803", "atoms_Å": "Fe 0.000 0.000 0.000; H 0.882 -0.372 1.601; H 1.269 -0.825 1.090"}}, {"species": "FeH2⁻", "spin": "quartet", "⟨S²⟩_in_ωB97M-V": 3.8, "spins_relaxed": ["doublet", "quartet", "sextet"], "starts_relaxed": {"by the learned potential": 24, "by DFT": 8}, "in_ωB97X-D3(BJ)": {"parts": [{"part": "Fe", "count": 1, "Hirshfeld_charge_e": -0.44, "Hirshfeld_spin": 2.99}, {"part": "H", "count": 2, "distances_Å": {"Fe–H": 1.68}, "Hirshfeld_charge_e": -0.28, "Hirshfeld_spin": 0.01}], "angles_degrees": {"H–Fe–H": [180]}, "zero_point_energy_eV": 0.239, "harmonic_wavenumbers_cm⁻¹": "495 495 1366 1507", "atoms_Å": "Fe 0.000 0.000 0.000; H -0.772 0.922 1.174; H 0.774 -0.924 -1.170"}}], "notes_on_the_results": {"doubts": ["ωB97M-V is 0.42 eV from CCSD(T) for e⁻ + FeH2 → FeH + H⁺ + 2 e⁻, so the main value is unsure.", "In the reference determinant of B2GP-PLYP-D3(BJ), FeH2⁻ is a mixture of spins (⟨S²⟩ is 4.29, against 3.75 for a pure quartet), which makes B2GP-PLYP-D3(BJ) less sure.", "In the reference determinant of CCSD(T), FeH is a mixture of spins (⟨S²⟩ is 4.38, against 3.75 for a pure quartet), which makes CCSD(T) and B2GP-PLYP-D3(BJ) less sure.", "In the reference determinant of B2GP-PLYP-D3(BJ), FeH2⁻ at the neutral's structure is a mixture of spins (⟨S²⟩ is 4.28, against 3.75 for a pure quartet), which makes B2GP-PLYP-D3(BJ) less sure."]}, "run_times": ["search over shapes, conformers and spins, with the learned potential OrbMol-v2, 2 runs (2 to 3 atoms): 11 to 13 s each on 4 vCPUs (AMD EPYC).", "ωB97X-D3(BJ) relaxations of a neutral species, with its vibrations, and its single points in four functionals and with spin–orbit coupling, and its ions at that structure, its Hartree–Fock orbitals and its dipole in small fields, in PySCF, 3 runs (1 to 3 atoms): 6 to 174 s each on 4 vCPUs (AMD EPYC).", "CCSD(T) in a quadruple-zeta basis, in PySCF, 9 runs (1 to 3 atoms): 4 to 74 s each on 4 vCPUs (AMD EPYC).", "search over the ions' shapes, conformers and spins, with the learned potential OrbMol-v2 (3 atoms): 31 s on 4 vCPUs (AMD EPYC).", "ωB97X-D3(BJ) relaxations of a cation, with its vibrations, and its single points in four functionals and with spin–orbit coupling, in PySCF, 3 runs (1 to 3 atoms): 4 to 229 s each on 4 vCPUs (AMD EPYC, Intel Xeon).", "ωB97X-D3(BJ) relaxations of an anion, with its vibrations, and its single points in four functionals and with spin–orbit coupling, in PySCF, 3 runs (1 to 3 atoms): 4 to 145 s each on 4 vCPUs (AMD EPYC)."]}